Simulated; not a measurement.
{"formula": "La2Cu5Zn", "space_group": "Cmcm", "property": "relaxed structure and formation energy", "method": {"name": "r²SCAN", "program": "dft", "known_error": "On alloys and other crystals with few anions or none in our tests, it missed measured formation enthalpies by 0.05 eV per atom and volumes by 1.5% on average. Its competing phases and elements may have used any of our builds. Put on one zero, their energies agreed within 0.13 meV per atom in nine of ten, but about one magnetic run in fifty ended in another state."}, "notes": ["A learned potential took the relaxation's first steps, and DFT finished it. No distortion of lower symmetry was looked for, except any that an order of spins or orbitals brings, so the crystal may be unstable against one.", "The hull is built from a list of measured and predicted phases of these elements, in the same method. Most of those were relaxed by a learned potential and then loosely by DFT, which in a few left the potential's cell as it was.", "In our tests the cohesive energies of 22 transition metals missed by 0.4 eV per atom on average, and a compound carries its elements' errors in proportion.", "The states at the Fermi level are averaged over about 0.1 eV.", "A label such as La1 counts that element's sites, in the structure's order.", "The formation energy is relative to double hcp La, fcc Cu and hcp Zn.", "Our list of phases has no other structure of this formula, so none was compared."], "structure": {"cell": {"a": 4.201, "b": 15.696, "c": 9.015}, "sites": [["La", "4a", 0, 0, 0], ["La", "4c", 0, 0.2114, 0.25], ["Cu", "4c", 0, 0.4013, 0.25], ["Cu", "8f", 0, 0.1747, 0.6153], ["Cu", "8f", 0, 0.3444, 0.5174], ["Zn", "4c", 0, 0.5614, 0.25]], "relaxed_in": "r²SCAN", "before_relaxation": {"source": "a calculated one from the Alexandria database", "space_group": "Cmcm", "cell": {"a": 4.266, "b": 15.668, "c": 9.08}, "sites": [["La", "4a", 0, 0, 0], ["La", "4c", 0, 0.2097, 0.25], ["Cu", "4c", 0, 0.3998, 0.25], ["Cu", "8f", 0, 0.1772, 0.6141], ["Cu", "8f", 0, 0.3447, 0.5178], ["Zn", "4c", 0, 0.5602, 0.25]]}}, "values": {"formation_energy_eV_per_atom": -0.162, "energy_above_hull_meV_per_atom": 48, "cohesive_energy_eV_per_atom": 3.76, "band_gap_eV": 0.0, "states_at_fermi_level_per_eV_per_atom": 0.55, "unenhanced_sommerfeld_coefficient_mJ_per_K2_per_mol_of_atoms": 1.29, "density_g_per_cm3": 7.39, "volume_Å3_per_atom": 18.58, "magnetic_order": "none", "dimensions_of_bonding": 3, "is_polar": false, "nearest_neighbours_Å": {"Cu–Cu": 2.43, "Cu–Zn": 2.51, "La–Cu": 2.93}, "neighbours": {"La1": "10 Cu (2 at 2.93, 4 at 3.23 and 4 at 3.45 Å), 4 Zn at 3.23 Å and 2 La at 4.01 Å", "La2": "13 Cu at 2.98 to 3.34 Å, 2 Zn at 3.16 Å and 2 La at 4.01 Å", "Cu1": "1 Zn at 2.51 Å, 6 Cu (2 at 2.57 and 4 at 2.70 Å) and 5 La (1 at 2.98 and 4 at 3.45 Å)", "Cu2": "6 Cu at 2.43 to 2.81 Å and 4 La (1 at 2.93, 2 at 3.01 and 1 at 3.34 Å)", "Cu3": "4 Cu (2 at 2.44, 1 at 2.57 and 1 at 2.81 Å), 1 Zn at 2.57 Å and 5 La (2 at 3.09, 1 at 3.19 and 2 at 3.23 Å)", "Zn": "3 Cu (1 at 2.51 and 2 at 2.57 Å) and 6 La (2 at 3.16 and 4 at 3.23 Å)"}, "lowest_mixture_of_other_formulas": [{"formula": "LaCu2", "space_group": "P6/mmm", "share_of_atoms": 0.542, "formation_energy_eV_per_atom": -0.195, "structure_is_from": "the Materials Project"}, {"formula": "LaCu5Zn", "space_group": "Pnma", "share_of_atoms": 0.292, "formation_energy_eV_per_atom": -0.18, "structure_is_from": "Alexandria"}, {"formula": "LaCu2Zn3", "space_group": "P6/mmm", "share_of_atoms": 0.167, "formation_energy_eV_per_atom": -0.313, "structure_is_by_analogy": true}], "energy_above_that_mixture_meV_per_atom": 48}, "notes_on_the_results": {"notes": ["No lower state came from starting with parallel or opposed spins."]}, "run_times": {"relaxation_and_ground_state": ["The learned potential PET-MAD, first guess at the structure, which DFT may not use (16 atoms): 21 s on 4 vCPUs (Intel Xeon).", "r²SCAN single point, 3 runs (16 atoms): from 13 s (120 k-points, light settings) to 23 s (40 k-points, spin-polarised) on 4 vCPUs (AMD EPYC), summing to 50 s.", "r²SCAN single point, 9 runs: from 8 s (16 atoms, 120 k-points, spin-polarised, light settings) to 36 s (32 atoms, 72 k-points, spin-polarised, light settings) on 16 vCPUs (AMD EPYC), summing to 2.1 min.", "r²SCAN relaxation (16 atoms, 144 k-points, 5 steps): 10 s on 16 vCPUs (AMD EPYC).", "r²SCAN single point with band energies (16 atoms, 192 k-points, bands at 168 k-points): 28 s on 16 vCPUs (Intel Xeon).", "Together these used 49 vCPU-minutes."]}}